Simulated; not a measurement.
{"formula": "CuSbS2", "space_group": "Pnma", "property": "Bader charges", "method": {"name": "r²SCAN+rVV10, with Bader's analysis of the density", "program": "our DFT code", "known_error": "In our tests on over 100 crystals, our DFT code's and VASP's mean charges of an element differed by 0.01 e in the median, and by about 0.3 e at most, in perchlorates, where our DFT code's match a calculation with all the electrons."}, "notes": ["Sites are numbered by element in the order of the structure's list, and are given only where an element's atoms differ by 0.05 e or more.", "A Bader charge is not an oxidation state: in a salt it's usually smaller, and in an alloy it also counts how the atoms share the space.", "Our own script averages the atoms' charges, and gives any maximum of the density on a bond between two like atoms of a non-metal or metalloid to those atoms.", "The values leave out spin–orbit coupling.", "The remaining notes are on the crystal's structure and ground state.", "r²SCAN+rVV10 puts Cu's and Ag's filled d levels too high, so such a compound's gap is typically 0.6 to 1.1 eV too narrow, and can close."], "caution": "The crystal's structure or ground state is in some doubt; see the notes after the results.", "structure": {"cell": {"a": 6.045, "b": 3.772, "c": 14.409}, "sites": [["Cu", "4c", 0.2458, 0.25, 0.1736], ["Sb", "4c", 0.2738, 0.25, 0.9364], ["S", "4c", 0.1216, 0.25, 0.3224], ["S", "4c", 0.378, 0.25, 0.5986]], "relaxed_in": "r²SCAN+rVV10", "starting_structure": "a measured one from the Crystallography Open Database"}, "values": {"mean_charges_e": {"Cu": 0.56, "Sb": 1.15, "S": -0.86}, "charges_of_unlike_sites_e": {"S1": -0.82, "S2": -0.89}, "mean_basin_volumes_Å3": {"Cu": 13.2, "Sb": 21.8, "S": 23.6}}, "ground_state": {"method": "r²SCAN+rVV10", "program": "our DFT code", "energy_above_hull_meV_per_atom": 2, "magnetic_order": "none"}, "notes_on_the_results": {"notes": ["The remaining notes are on the crystal's structure and ground state.", "Learned potentials relaxed some other structures of this formula and put them higher, and DFT didn't calculate them, so one may still be lower."]}, "run_times": {"this_property": ["Our DFT code, r²SCAN+rVV10 single point with Bader charges (16 atoms, 120 k-points): 24 s on 4 vCPUs (AMD EPYC)."]}}